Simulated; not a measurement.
{"formula": "LaAu", "space_group": "Pnma", "property": "relaxed structure and ground state", "method": {"name": "RPBE", "program": "dft", "in_general": "The crystal is relaxed with density functional theory in a plane-wave PAW code, using RPBE, a GGA functional, with spin. DFT starts from a learned potential's guess (PET-MAD or PET-OMat) where that lies near the starting structure, and from the starting structure too where the guess goes far. A few collinear magnetic orders are tried wherever a moment survives, and the relaxation keeps the starting symmetry unless such an order lowers it. All this is at 0 K, for perfectly ordered crystals, without zero-point energy, spin–orbit coupling, a Hubbard U or long-range dispersion forces."}, "structure": {"cell": {"a": 7.724, "b": 4.959, "c": 6.023}, "sites": [["La", "4c", 0.1864, 0.25, 0.1467], ["Au", "4c", 0.0405, 0.25, 0.6522]], "relaxed_in": "RPBE", "starting_structure": "a calculated one from the Materials Project", "before_relaxation": {"space_group": "Pnma", "cell": {"a": 7.651, "b": 4.894, "c": 5.885}, "sites": [["La", "4c", 0.1878, 0.25, 0.147], ["Au", "4c", 0.0399, 0.25, 0.6513]]}}, "values": {"volume_Å3_per_atom": 28.84, "density_g_per_cm3": 9.67, "formation_energy_eV_per_atom": -0.837, "band_gap_eV": 0.0, "magnetic_order": "none"}, "notes_on_the_results": {"notes": ["Relaxed LaAu: space group Pnma, 8 atoms in the primitive cell, 28.84 Å³ per atom, 9.67 g/cm³", "Neighbours: La has 7 Au at 3.18 to 3.27 Å and 6 La (4 at 4.02 and 2 at 4.06 Å). Au has 2 Au at 3.15 Å and 7 La at 3.18 to 3.27 Å.", "Formation energy: −0.837 eV per atom, from double hcp La (space group P6_3/mmc) and fcc Au (space group Fm-3m).", "Magnetism: no moments. No lower state came from starting with parallel or opposed spins.", "Band gap (RPBE): none, so it is a metal. The density of states at the Fermi level, averaged over about 0.1 eV, is 0.84 per eV per atom."]}, "run_times": {"this_calculation": ["RPBE single point, 10 runs (8 atoms): from 8 s (144 k-points, light settings) to 47 s (144 k-points, spin-polarised, light settings) on 4 vCPUs, summing to 3.6 min.", "RPBE single point, 2 runs (16 atoms, 105 k-points, spin-polarised, light settings): 14 to 56 s each on 16 vCPUs.", "RPBE relaxation (8 atoms, 180 k-points, 7 steps): 36 s on 4 vCPUs (Intel Xeon).", "RPBE single point with band energies (8 atoms, 200 k-points, bands at 180 k-points): 39 s on 4 vCPUs (Intel Xeon).", "Together these used 38 vCPU-minutes."]}}